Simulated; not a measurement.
{"formula": "Sc2MgRh", "space_group": "Fm-3m", "property": "orbital make-up of the electronic states", "method": {"name": "r²SCAN, with Löwdin's projections of the states", "program": "our DFT code", "known_error": "In our tests on 61 crystals, our DFT code and VASP agreed within 0.05 eV on a centre and 1 point on a share nine times in ten, but another choice of orbitals often changes a share by 10 to 60% of itself, and typically moves a centre by 0.1 eV, or by 0.3 for an early metal's d and 0.7 for a metal's p."}, "notes": ["Our DFT code projects the states on free atoms' orbitals, made orthogonal by Löwdin's method, and our own script averages over energy, so counts and shares are approximate.", "A shell's centre is the mean energy of the middle 80% of its filled states, over all its element's atoms, and its marks are the means around their 10% and 90% points. Its count includes its share of the bonds, so a formally empty shell has one too.", "Energies are from the Fermi level, and states are counted down to −12 eV, or −17 for Sc 3d. A shell may have gaps between its marks, so its centre is a mean and needn't be a level. Weight in a distant band can pull a mark far out, and the centre too.", "Densities of states are of both spins, and are converged to about 5%, except beside narrow peaks and in dips. Those at the Fermi level are averaged over about 0.1 eV, so beside a steep edge they take in its tail.", "The rest of the states lies in shells that aren't named, such as most elements' outer s, or in no orbital, as between the atoms. Most metals' empty p shells aren't projected on, so their neighbours' counts and shares take in part of that weight.", "The d shell of Sc is wide enough to take in part of the neighbours' states, so its weight in the filled states and at the Fermi level can be too high."], "caution": "The crystal's structure or ground state is in some doubt; see the notes after the results.", "structure": {"cell": {"a": 6.715}, "sites": [["Sc", "8c", 0.25, 0.25, 0.25], ["Mg", "4a", 0, 0, 0], ["Rh", "4b", 0.5, 0.5, 0.5]], "relaxed_in": "r²SCAN", "starting_structure": "a calculated one from the Alexandria database"}, "values": {"filled_shells": {"Sc 3d": {"electrons_per_atom": 1.9, "centre_eV": -1.69, "lower_mark_eV": -3.4, "upper_mark_eV": -0.2}, "Rh 4d": {"electrons_per_atom": 8.4, "centre_eV": -2.56, "lower_mark_eV": -3.3, "upper_mark_eV": -1.8}}, "states_at_the_fermi_level_per_eV_per_atom": 0.79, "mean_states_per_eV_per_atom_in_ranges_from_the_fermi_level": {"−1.5 to 0 eV": 0.53, "−0.3 to 0 eV": 0.78, "0 to 0.3 eV": 0.73, "0 to 1.5 eV": 1.01}, "shares_at_the_fermi_level_percent": {"Sc 3d": 53, "Rh 4d": 11, "the rest": 37}, "states_at_the_fermi_level_per_eV_per_atom_of_its_element": {"Sc 3d": 0.83, "Rh 4d": 0.34}}, "ground_state": {"method": "r²SCAN", "program": "our DFT code", "energy_above_hull_meV_per_atom": 85, "magnetic_order": "none"}, "notes_on_the_results": {"notes": ["Within 1.5 eV of the Fermi level the density of states, per eV and atom and averaged over about 0.1 eV, is highest (2.12) at +1.35 eV. Within 1.5 eV of the Fermi level it is lowest (0.13) at −1.30 eV.", "The remaining notes are on the crystal's structure and ground state.", "Another structure of this formula, one from Alexandria in space group P4/mmm, lies 75 meV per atom below the crystal."]}, "run_times": {"this_property": ["Our DFT code, r²SCAN single point with density of states (4 atoms, 9×9×9 k-mesh, 17×17×17 k-mesh for the density of states): 19 s on 4 vCPUs (Intel Xeon)."]}}